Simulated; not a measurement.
{"formula": "Hf3Pd4P3", "space_group": "Pnma", "property": "optical response and colour of a metal", "method": {"name": "r²SCAN", "program": "dft", "known_error": "In our tests on 21 metals, its reflectance near 633 nm missed the measured one by 4 percentage points in the median, but by 19 to 28 in copper, TiN and AuAl₂, and in an earlier test by 38 in VN."}, "notes": ["The spectrum is that of independent particles, without local fields or spin–orbit coupling. The free electrons' damping isn't calculated, but taken as 0.1 eV. The transitions between bands are smeared by 0.1 eV, and their lifetimes, which would smooth peaks and dips, are left out.", "A reflectance is a flat surface's at normal incidence, and the colour is that of its mirror reflection in daylight. They and ε are means over polarisations. The film is free-standing and has that mean ε, and the sunlight is AM1.5G. The sphere is far smaller than the wavelength, and a value for a range is a mean over photon energy.", "The lowest plasmon is taken as the first energy at which ε₁ rises through zero with an ε₂ under 2, or under 5 if that zero is sharp. The strongest peak of energy loss can lie far higher. Over 8 eV ε₁ often grazes zero, so the plasmon can be many eV wide, and another zero could have counted. Its energy hasn't been tested against measurement."], "values": {"unscreened_plasma_energy_of_free_electrons_eV": 1.85, "least_unscreened_plasma_energy_over_polarisations_eV": 1.61, "polarisation_of_plasmon_and_onset": "along b", "lowest_plasmon_eV": 19.16, "interband_onset_eV": null, "reflectance_percent": {"450 nm": 51, "550 nm": 51, "633 nm": 50, "650 nm": 50}, "permittivity_at_633_nm": {"ε1": 11, "ε2": 22}, "interband_ε2": {"0.5 eV": 36, "0.75 eV": 29, "1 eV": 25, "1.25 eV": 26, "1.5 eV": 20, "2 eV": 22, "3 eV": 16, "5 eV": 8.8}, "colour_CIELAB": {"L*": 76, "a*": 0, "b*": 0, "C*": 0}, "sunlight_absorbed_by_an_opaque_piece_percent": 49, "daylight_through_a_10_nm_film_percent": 21, "width_of_hyperbolic_range_eV": 0.0, "absorption_of_a_small_sphere_in_water_um2_per_um3": {"400 to 700 nm": 11, "700 to 1350 nm": 4.1}, "mean_interband_ε2_from_800_to_2500_nm": 27}, "structure": {"cell": {"a": 16.397, "b": 3.785, "c": 10.002}, "sites": [["Hf", "4c", 0.0479, 0.25, 0.1179], ["Hf", "4c", 0.2395, 0.25, 0.9779], ["Hf", "4c", 0.4389, 0.25, 0.0878], ["Pd", "4c", 0.0805, 0.25, 0.8181], ["Pd", "4c", 0.1285, 0.25, 0.3821], ["Pd", "4c", 0.2939, 0.25, 0.2682], ["Pd", "4c", 0.3244, 0.25, 0.6896], ["P", "4c", 0.1769, 0.25, 0.6094], ["P", "4c", 0.3861, 0.25, 0.4663], ["P", "4c", 0.4567, 0.25, 0.8205]], "relaxed_in": "r²SCAN", "starting_structure": "a measured one from the Crystallography Open Database"}, "ground_state": {"method": "r²SCAN", "program": "dft", "energy_above_hull_meV_per_atom": 26, "magnetic_order": "none"}, "notes_on_the_results": {"notes": ["The free electrons' plasma energy is 1.85 eV (1.6 along a, 2.0 along b and 1.9 along c). The plasmon is given for light polarised along b, where the crystal conducts best. That polarisation's ε₁ first rises through zero at 0.42 eV, but with an ε₂ of 41 that is too damped to count as a plasmon. The lowest zero that is sharp, or has little loss, is the plasmon at 19.16 eV.", "For light polarised along b, the ε₂ of the transitions between bands is already over 1 at 0.3 eV, the lowest energy that is looked at, so no onset is given. A clear window, in which it stays under 1 just above the plasmon, is looked for only where the plasmon lies under 5 eV.", "At 633 nm, depending on the polarisation, it reflects 50% along a, 48% along b and 52% along c, a contrast of 3 points by the unrounded values.", "The absorption of a small sphere of it in water has no strong, clear peak between 0.5 and 5 eV, but rises to 50 μm² per μm³ by 5 eV. The sphere's plasmon needs ε₁ near −3.5 and a small ε₂.", "From 4.53 eV to 5.28 eV, ε₁ is negative for one polarisation and positive for another, and that is the widest of several such stretches. But to count as hyperbolic it has to be larger in size than ε₂ in both, and no such range is 0.05 eV wide. Within that stretch it comes nearest at 5.04 eV, where ε is 0.69 + 8.8i along a, 1.1 + 8.2i along b and −0.71 + 9.2i along c."]}, "run_times": {"this_property": ["r²SCAN single point with independent-particle optics (40 atoms, 96 k-points, 48-point k-mesh for the optics, 658 bands, k·p interpolation between the k-points): 4.5 min on 16 vCPUs (AMD EPYC)."]}}